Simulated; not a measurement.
{"material": "amorphous In₂Ti₂O₇ on GaN", "family": "amorphous insulators on GaN and silicon carbide", "design": {"channel": "GaN", "host": "Ti", "guest": "In", "share": 0.5, "nitrogen": 0}, "what": "one cell of amorphous In₂Ti₂O₇", "formula": "In20Ti20O70", "method": "Quenched from the melt with the learned potential PET-MAD, which also gave the vibrations, and relaxed with its cell in r²SCAN (our DFT code). The gap with vibrations is from one snapshot, so its difference from the gap at rest is noisy. A gap is at Γ. It passes over one filled level for every 20 anions, and up to as many empty ones that are spread over fewer than ten atoms. The optical permittivity is from r²SCAN in VASP.", "check_against_measurements": {"summary": "Barriers for holes were compared with 18 photoemission values from three groups, mostly of simple oxides on GaN. A change of insulator within one group's values was 0.63 eV off, against 1.03 eV for predicting no change, but among the metal oxides alone it was hardly better than predicting no change. Barriers for electrons failed the same check (1.6 eV off, no better than no change), and oxynitrides, the interface's own dipole and the other properties are unchecked.", "properties": {"barrier for holes": {"bar": "missed, with an error in a change of 0.63 eV, where 0.5 was allowed and predicting no change gives 1.03", "least_change_taken_as_resolved": "0.65 eV"}}, "failed": {"barrier for electrons": "an error in a change of 1.63 eV, against a bar of 0.50 and 1.60 for predicting no change"}}, "known_limit": "Against 12 measured cases on GaN and SiC, ten of this method's conduction edges were within about 0.8 eV, as often high as low. MgO's was about 3 eV too low, and that of an oxide of Al and Ti 1.5 eV too high. So a change in the barrier for electrons between insulators was no better than predicting none.", "caveats": ["By our own rule, a cell is partly crystallised if its cations' strongest Bragg peak is over half a perfect crystal's. Glassy ones have 0.15 to 0.4 of it, and some lie between.", "The hybrid's gaps of these glasses can miss those of real films by about 2 eV either way. Silica's is 9.9 eV against a measured 8.9 (Afanas'ev and Stesmans, 2000), and MgO's barriers on GaN are 2.3 eV for holes and 0.1 for electrons, against a measured 1.2 and 2.8 (Supardan and colleagues, 2019)."], "quench_ps": 14.7, "partly_crystallised": false, "density_g_cm3": 4.874, "optical_permittivity_zz": 4.286, "gap_ev": {"r2scan": 3.033, "hse06": 4.072, "dielectric_dependent_pbe0": 4.663, "dielectric_dependent_pbe0_with_vibrations": 4.475}, "cations": {"In": {"anions_around": 5.45, "median_bond_angstrom": 2.155}, "Ti": {"anions_around": 5.3, "median_bond_angstrom": 1.906}}, "largest_force_left_ev_angstrom": 0.037, "structure_from_learned_potential": {"lattice_angstrom": [[11.437, 0.0, 0.0], [0.0, 11.437, 0.0], [0.0, 0.0, 11.437]], "sites_fractional": [["O", 0.4851, 0.2633, 0.1195], ["Ti", 0.7826, 0.1207, 0.4245], ["O", 0.4885, 0.9499, 0.6652], ["O", 0.6026, 0.6396, 0.3206], ["O", 0.0806, 0.4226, 0.9285], ["Ti", 0.9886, 0.9922, 0.5789], ["Ti", 0.5507, 0.6663, 0.9988], ["Ti", 0.4477, 0.4099, 0.07], ["Ti", 0.4431, 0.4081, 0.4813], ["O", 0.3226, 0.0217, 0.1019], ["In", 0.9291, 0.516, 0.505], ["O", 0.7781, 0.6227, 0.5074], ["O", 0.2457, 0.592, 0.9691], ["O", 0.8615, 0.5072, 0.0316], ["O", 0.8848, 0.0621, 0.3241], ["O", 0.7011, 0.878, 0.2657], ["In", 0.9233, 0.9804, 0.86], ["O", 0.6957, 0.6986, 0.0928], ["O", 0.214, 0.8047, 0.1397], ["O", 0.8976, 0.1114, 0.9896], ["In", 0.8799, 0.2542, 0.679], ["In", 0.3846, 0.2045, 0.2649], ["In", 0.8638, 0.8306, 0.3217], ["O", 0.3746, 0.4671, 0.2021], ["O", 0.893, 0.6487, 0.7691], ["O", 0.3043, 0.5313, 0.7609], ["O", 0.0498, 0.1137, 0.498], ["In", 0.4183, 0.6462, 0.287], ["O", 0.0701, 0.925, 0.9635], ["O", 0.0473, 0.6879, 0.0562], ["Ti", 0.1672, 0.166, 0.7844], ["In", 0.3003, 0.9492, 0.6931], ["O", 0.4568, 0.658, 0.867], ["O", 0.7794, 0.2791, 0.4726], ["O", 0.9932, 0.2866, 0.1434], ["Ti", 0.6169, 0.1614, 0.1536], ["O", 0.4139, 0.6717, 0.1023], ["In", 0.9337, 0.4663, 0.1975], ["O", 0.0512, 0.659, 0.5218], ["O", 0.8358, 0.0935, 0.5906], ["In", 0.7193, 0.8804, 0.0795], ["O", 0.2554, 0.1222, 0.6513], ["O", 0.2588, 0.043, 0.8523], ["O", 0.2255, 0.6272, 0.2971], ["Ti", 0.1289, 0.7253, 0.3927], ["In", 0.7093, 0.4362, 0.955], ["In", 0.4856, 0.4991, 0.7577], ["In", 0.9885, 0.5809, 0.9133], ["O", 0.143, 0.1799, 0.9759], ["O", 0.7023, 0.2723, 0.0489], ["O", 0.5112, 0.3011, 0.3664], ["Ti", 0.7594, 0.1696, 0.9349], ["O", 0.0114, 0.1278, 0.7532], ["In", 0.0273, 0.7542, 0.6769], ["Ti", 0.6249, 0.6163, 0.4914], ["O", 0.3448, 0.7688, 0.6842], ["O", 0.6738, 0.0568, 0.049], ["O", 0.2037, 0.3131, 0.765], ["O", 0.8495, 0.6425, 0.2653], ["O", 0.7856, 0.2997, 0.8344], ["O", 0.528, 0.4107, 0.909], ["O", 0.8991, 0.905, 0.1392], ["O", 0.1214, 0.9144, 0.6477], ["Ti", 0.1979, 0.0294, 0.0023], ["In", 0.2499, 0.9434, 0.2788], ["O", 0.5172, 0.0686, 0.2404], ["O", 0.1088, 0.0077, 0.167], ["O", 0.9017, 0.8905, 0.7073], ["O", 0.9572, 0.4035, 0.6358], ["O", 0.1227, 0.4859, 0.1429], ["Ti", 0.1998, 0.6366, 0.1084], ["O", 0.664, 0.8166, 0.7122], ["In", 0.2093, 0.1862, 0.4921], ["Ti", 0.7632, 0.7339, 0.8114], ["O", 0.8129, 0.8364, 0.9223], ["O", 0.2981, 0.8296, 0.9152], ["Ti", 0.5079, 0.7842, 0.6472], ["O", 0.4587, 0.3746, 0.6285], ["O", 0.223, 0.2749, 0.2002], ["O", 0.5577, 0.8324, 0.9981], ["O", 0.0383, 0.7883, 0.2788], ["Ti", 0.1356, 0.32, 0.0721], ["O", 0.7051, 0.1943, 0.2862], ["O", 0.5859, 0.5143, 0.0935], ["In", 0.9542, 0.106, 0.1651], ["O", 0.6186, 0.4535, 0.4758], ["Ti", 0.675, 0.3432, 0.3683], ["O", 0.1232, 0.6765, 0.8077], ["O", 0.3021, 0.3704, 0.99], ["O", 0.7377, 0.0662, 0.8126], ["O", 0.2192, 0.8411, 0.4283], ["O", 0.7511, 0.4328, 0.2597], ["Ti", 0.0461, 0.8439, 0.1081], ["In", 0.6793, 0.9928, 0.658], ["Ti", 0.2891, 0.699, 0.832], ["In", 0.396, 0.8573, 0.072], ["O", 0.6796, 0.6159, 0.8798], ["In", 0.2031, 0.4383, 0.3068], ["O", 0.304, 0.087, 0.3742], ["O", 0.2845, 0.3413, 0.4378], ["O", 0.4185, 0.5609, 0.4494], ["O", 0.5482, 0.7841, 0.4933], ["O", 0.6572, 0.0243, 0.4745], ["Ti", 0.2288, 0.4378, 0.8642], ["In", 0.5541, 0.923, 0.3579], ["O", 0.4152, 0.8418, 0.2699], ["O", 0.0215, 0.4583, 0.3577], ["Ti", 0.7082, 0.5955, 0.21], ["O", 0.5616, 0.6222, 0.6454], ["O", 0.9351, 0.885, 0.4793]]}, "structure_after_r2scan": {"lattice_angstrom": [[11.416, -0.092, -0.062], [-0.092, 11.503, 0.197], [-0.062, 0.197, 11.352]], "sites_fractional": [["O", 0.4857, 0.2685, 0.1261], ["Ti", 0.7811, 0.117, 0.428], ["O", 0.486, 0.9431, 0.6711], ["O", 0.6035, 0.6384, 0.3192], ["O", 0.0768, 0.4234, 0.9265], ["Ti", 0.9899, 0.9912, 0.5831], ["Ti", 0.5503, 0.6695, 0.9954], ["Ti", 0.4469, 0.4133, 0.0709], ["Ti", 0.4464, 0.4054, 0.4841], ["O", 0.3241, 0.0198, 0.1008], ["In", 0.9301, 0.517, 0.5039], ["O", 0.7826, 0.6284, 0.5032], ["O", 0.2436, 0.5957, 0.9644], ["O", 0.861, 0.5081, 0.0317], ["O", 0.879, 0.0526, 0.3288], ["O", 0.7029, 0.8731, 0.2676], ["In", 0.9214, 0.9853, 0.862], ["O", 0.6923, 0.7022, 0.0927], ["O", 0.2145, 0.8043, 0.13], ["O", 0.896, 0.1131, 0.9924], ["In", 0.8752, 0.2519, 0.6764], ["In", 0.3849, 0.2097, 0.2733], ["In", 0.8668, 0.8284, 0.3273], ["O", 0.3761, 0.467, 0.204], ["O", 0.8914, 0.653, 0.7675], ["O", 0.3035, 0.5312, 0.7556], ["O", 0.0448, 0.1186, 0.5], ["In", 0.4195, 0.6474, 0.2831], ["O", 0.0715, 0.932, 0.9656], ["O", 0.045, 0.6901, 0.0517], ["Ti", 0.168, 0.1674, 0.7826], ["In", 0.3025, 0.9447, 0.7169], ["O", 0.4569, 0.6564, 0.8605], ["O", 0.7785, 0.2748, 0.4834], ["O", 0.9892, 0.2852, 0.1486], ["Ti", 0.6176, 0.1658, 0.1575], ["O", 0.4126, 0.6739, 0.0957], ["In", 0.9331, 0.4643, 0.1995], ["O", 0.0549, 0.6557, 0.5214], ["O", 0.8345, 0.0878, 0.5936], ["In", 0.7177, 0.8831, 0.0799], ["O", 0.2602, 0.1201, 0.6576], ["O", 0.2571, 0.0529, 0.8647], ["O", 0.2269, 0.6252, 0.2926], ["Ti", 0.1349, 0.7194, 0.391], ["In", 0.7092, 0.4374, 0.9527], ["In", 0.4847, 0.4973, 0.7568], ["In", 0.9881, 0.5812, 0.9107], ["O", 0.136, 0.1896, 0.9775], ["O", 0.7017, 0.2741, 0.0482], ["O", 0.5158, 0.2978, 0.3755], ["Ti", 0.7575, 0.1708, 0.937], ["O", 0.0112, 0.1279, 0.7529], ["In", 0.0234, 0.7574, 0.6681], ["Ti", 0.6286, 0.6169, 0.4902], ["O", 0.3431, 0.7612, 0.6692], ["O", 0.6721, 0.0599, 0.0565], ["O", 0.2028, 0.3162, 0.7615], ["O", 0.8514, 0.6412, 0.2643], ["O", 0.7829, 0.301, 0.8331], ["O", 0.5277, 0.4102, 0.9107], ["O", 0.8999, 0.9053, 0.1401], ["O", 0.1253, 0.9174, 0.6506], ["Ti", 0.1903, 0.043, 0.0128], ["In", 0.2602, 0.9402, 0.2754], ["O", 0.5161, 0.0737, 0.2467], ["O", 0.1091, 0.0068, 0.1722], ["O", 0.9041, 0.892, 0.7125], ["O", 0.9517, 0.4053, 0.6401], ["O", 0.1214, 0.4863, 0.1411], ["Ti", 0.1982, 0.6379, 0.1028], ["O", 0.6652, 0.8156, 0.7071], ["In", 0.2111, 0.176, 0.493], ["Ti", 0.7656, 0.7393, 0.8115], ["O", 0.8116, 0.8399, 0.9243], ["O", 0.3077, 0.8337, 0.8855], ["Ti", 0.5053, 0.7792, 0.6431], ["O", 0.4579, 0.3709, 0.6337], ["O", 0.2219, 0.2756, 0.2015], ["O", 0.5567, 0.8353, 0.9901], ["O", 0.0408, 0.7868, 0.2787], ["Ti", 0.1296, 0.3224, 0.0751], ["O", 0.709, 0.1987, 0.2899], ["O", 0.5858, 0.5166, 0.0923], ["In", 0.9518, 0.1021, 0.1707], ["O", 0.6215, 0.4546, 0.4795], ["Ti", 0.677, 0.3426, 0.3762], ["O", 0.1231, 0.673, 0.7978], ["O", 0.301, 0.3741, 0.989], ["O", 0.7361, 0.0683, 0.8154], ["O", 0.2262, 0.8341, 0.4251], ["O", 0.7528, 0.4333, 0.2643], ["Ti", 0.0444, 0.8425, 0.108], ["In", 0.6718, 0.9945, 0.6636], ["Ti", 0.2883, 0.6923, 0.8164], ["In", 0.3908, 0.8588, 0.0546], ["O", 0.6803, 0.6197, 0.8803], ["In", 0.2053, 0.4368, 0.3077], ["O", 0.3028, 0.0824, 0.3749], ["O", 0.2912, 0.3312, 0.4336], ["O", 0.4164, 0.5554, 0.4471], ["O", 0.5474, 0.7826, 0.4891], ["O", 0.6542, 0.0233, 0.4752], ["Ti", 0.2245, 0.4365, 0.8607], ["In", 0.5559, 0.9216, 0.354], ["O", 0.4193, 0.8396, 0.2612], ["O", 0.0241, 0.4568, 0.3602], ["Ti", 0.7091, 0.5955, 0.2099], ["O", 0.5641, 0.6205, 0.6434], ["O", 0.9423, 0.8776, 0.487]]}, "run_times": ["r²SCAN and HSE06 on the channel's crystal in our DFT code (4 atoms): 11 s on 16 vCPUs (Intel Xeon).", "melt, quench and vibrations of the glass with PET-MAD, 6 runs (110 atoms): 2,303 to 4,123 s each on 4 vCPUs (AMD EPYC).", "r²SCAN relaxation of the glass in our DFT code, 6 runs (110 atoms): 194 to 642 s each on 16 vCPUs (AMD EPYC).", "levels of the glass in our DFT code, once with HSE06 and twice with dielectric-dependent PBE0, 6 runs (110 atoms): 297 to 494 s each on 16 vCPUs (AMD EPYC).", "melt and quench of the insulator on the channel with PET-MAD, 10 runs (287 atoms): 981 to 1,920 s each on 16 vCPUs (AMD EPYC, Intel Xeon).", "r²SCAN relaxation of the stack in our DFT code, 10 runs (377 atoms): 489 to 1,010 s each on 16 vCPUs (Intel Xeon)."]}